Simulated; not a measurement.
{"material": "amorphous SiO₂/largely crystalline HfO₂ with an oxide layer of 75% Pb and 25% Sr", "family": "dipole layers between amorphous silica and largely crystalline hafnia", "design": {"dopant": "Pb", "codopant": "Sr", "share": 25}, "added_cations_1e14_per_cm2": {"Pb": 5.44, "Sr": 1.81}, "method": "Learned potentials made this structure. NEP89 quenched the two films, and PET-MAD relaxed them, and then, with every mass set to 25 u, melted the middle of the stack at 5000 K, held it at 3200 K for 4.5 ps, cooled it to 1400 K in 9 ps and then to 100 K, and relaxed it. r²SCAN at 500 eV (PAW, Γ point, dipole correction) then relaxed it for up to 12 steps, towards 0.12 eV/Å. Atoms tagged 0 stayed where the potentials put them, and those tagged 2 moved as one body. The undoped stacks' and crystalline oxides' values were calculated beforehand in the DFT code, with the same PAW files. A threshold shift is the vacuum step of a blank, which is the same stack with a layer of HfO₂, less this stack's.", "check_against_measurements": "This method missed its check: for six elements, differences between mean shifts were 0.32 V off, where 0.25 was allowed and predicting no change gives 0.44. That supports a large change's direction, and not its size. The other quantities are unchecked. No measured shift was compared for Pb. Measured with Sr alone, in other stacks: the most negative of five caps of unknown dose (Kirsch et al., Applied Physics Letters, 2008), whose shifts were 0.25 to 0.6 V in size (Sivasubramani et al., VLSI Symposium 2007).", "limits": "There is no silicon channel, gate metal or fixed charge, and the layer was put at the interface by hand. The potentials have no explicit long-range electrostatics. PET-MAD's energies favour large dipoles more than r²SCAN's do, so it probably exaggerates differences between layers. The slab's free faces can set its gap. The melt's height is fixed by an assumed volume for each oxide, which the added thickness mostly repeats.", "note": "This is one small glass. Its step scatters from glass to glass by 0.6 to 1.2 V, depending on the layer, so only the mean of many is a prediction. A state's shares are as the DFT code divides it among the atoms, and another division would give other shares.", "zero_of_the_shifts": "The blank only adds HfO₂ to HfO₂, which should shift nothing, yet its vacuum step lies 0.26 ± 0.05 V from that of the stack with no layer, for an unknown cause. So the zero of these shifts is unsure by about that much, and those from the blank were mostly more negative than the measured ones.", "threshold_shift_of_all_cells_V": {"mean": -1.01, "standard_error": 0.082, "cells": 128, "mean_from_the_stack_with_no_layer": -0.745}, "r2SCAN": {"vacuum_step_hafnia_less_silica_eV": -1.324, "slab_gap_eV": 2.944, "highest_filled_state_shares": {"Si": 0.0, "O": 0.7, "Hf": 0.04, "Sr": 0.01, "Pb": 0.25}, "lowest_empty_state_shares": {"Si": 0.01, "O": 0.32, "Hf": 0.02, "Sr": 0.02, "Pb": 0.63}, "threshold_shift_V": -0.072, "largest_force_left_eV_per_angstrom": 0.112, "dopants": {"Pb": {"effective_coordination_number": 2.94, "oxygen_bond_angstrom": 2.237, "share_of_its_oxygens_on_Si": 0.19, "share_of_its_oxygens_on_Hf": 0.81}, "Sr": {"effective_coordination_number": 3.91, "oxygen_bond_angstrom": 2.455, "share_of_its_oxygens_on_Si": 0.12, "share_of_its_oxygens_on_Hf": 0.88}}, "Si_O_Si_bridges": 46, "oxygens_on_one_Si": 4, "O_O_bonds": 0}, "structure_from_the_learned_potentials": {"cell_angstrom": [10.5, 10.5, 30.0], "elements": "Si O O Si O O O O O O O O O O Si O O O O Si O Si O Si O O O Si O O Si O Si Si O O O O O Si O O Si Si Si Si Si O O O O O O Si Si O O O Si Si Si Si O O O O O O Si Si O O O O Hf O O Hf Hf O O Hf O O O O O Hf Hf O O Hf Hf O O Hf O O O O O Hf O O O Hf Hf Hf O O Hf O O O Hf O O O O O O O O Hf O Hf Hf Hf Hf O O O O O O O O Hf Hf Hf Hf O O O O Sr O Pb O O O Pb O Pb Sr Pb O O Pb Pb", "tags": "1001111100110100100000001010110110011001000101000001100100111100111110012212212222211111122211212111212122211212122211221122112121112212122211111111111111111111", "positions_angstrom": [[5.609, 5.424, 10.11], [6.033, 1.217, 6.53], [3.886, 8.082, 8.846], [3.365, 4.732, 12.003], [9.512, 0.659, 13.106], [9.383, 4.651, 11.873], [9.122, 0.491, 10.572], [5.837, 6.892, 10.673], [4.447, 2.524, 8.256], [1.002, 2.716, 5.493], [3.596, 3.22, 12.603], [7.921, 2.42, 11.88], [8.086, 0.843, 8.216], [1.272, 8.045, 9.853], [3.244, 1.565, 8.786], [6.092, 9.52, 8.062], [1.75, 4.803, 11.795], [9.304, 9.105, 8.265], [6.905, 5.936, 6.258], [1.547, 9.244, 6.097], [5.449, 5.414, 8.509], [9.769, 4.477, 8.726], [0.288, 3.91, 7.625], [2.596, 6.413, 6.22], [6.939, 0.048, 12.417], [10.462, 9.365, 5.818], [7.677, 9.032, 10.124], [6.982, 0.121, 7.232], [3.985, 5.936, 12.957], [4.194, 4.792, 10.626], [2.14, 1.703, 6.108], [6.886, 4.535, 10.714], [3.75, 7.592, 13.043], [4.805, 9.402, 9.033], [7.857, 9.764, 6.164], [8.966, 3.386, 9.605], [2.863, 7.898, 14.318], [8.753, 5.523, 8.035], [1.642, 5.239, 5.622], [3.114, 1.77, 11.983], [5.622, 3.816, 6.357], [9.032, 7.354, 6.201], [8.516, 5.862, 6.471], [8.364, 0.859, 11.968], [4.952, 2.414, 6.706], [0.638, 0.264, 13.217], [9.152, 8.893, 6.629], [4.192, 6.049, 6.2], [2.104, 0.169, 5.556], [2.278, 7.878, 5.515], [9.487, 4.816, 5.61], [2.974, 1.863, 10.359], [0.734, 9.419, 12.231], [5.515, 5.344, 6.873], [2.284, 7.912, 8.597], [5.177, 9.726, 10.565], [2.138, 6.531, 7.775], [2.01, 1.713, 7.744], [8.548, 10.103, 9.313], [1.301, 8.14, 11.446], [0.291, 5.356, 11.384], [8.261, 3.745, 11.027], [3.814, 0.082, 8.624], [1.738, 9.137, 7.7], [0.179, 5.334, 9.78], [1.055, 0.061, 14.723], [2.87, 7.919, 11.724], [4.274, 0.712, 12.498], [5.361, 10.058, 12.108], [0.465, 4.179, 6.035], [3.65, 2.209, 5.758], [5.082, 8.636, 12.946], [7.342, 10.036, 24.441], [2.094, 3.024, 24.458], [7.222, 8.318, 20.369], [2.095, 10.029, 24.446], [4.538, 6.521, 24.507], [2.24, 8.295, 20.353], [5.967, 3.025, 22.967], [9.782, 3.028, 24.504], [7.342, 3.032, 24.434], [0.722, 10.03, 22.974], [9.784, 6.532, 24.498], [1.151, 4.856, 18.784], [2.67, 3.666, 15.723], [0.635, 8.354, 18.98], [3.442, 10.022, 20.566], [4.998, 2.936, 18.827], [7.342, 4.86, 20.266], [2.094, 6.532, 24.457], [4.538, 3.019, 24.502], [0.724, 3.031, 22.983], [2.544, 4.676, 20.327], [8.991, 1.655, 19.287], [10.107, 4.779, 22.689], [4.719, 10.019, 18.851], [2.13, 8.277, 22.494], [0.918, 10.098, 20.85], [6.093, 10.031, 20.857], [3.377, 8.488, 18.65], [7.379, 8.279, 22.489], [10.334, 6.415, 19.086], [10.105, 8.281, 22.683], [0.887, 6.551, 20.862], [2.134, 4.782, 22.501], [8.637, 8.28, 24.071], [3.386, 1.272, 24.079], [7.421, 1.104, 20.395], [3.65, 2.95, 20.621], [7.38, 4.787, 22.485], [2.401, 1.262, 20.364], [4.537, 10.022, 24.505], [9.21, 4.581, 19.634], [9.783, 10.03, 24.497], [8.633, 1.28, 24.068], [7.377, 1.28, 22.483], [8.988, 9.738, 17.484], [6.316, 6.527, 20.856], [10.106, 1.283, 22.684], [4.851, 1.273, 22.683], [4.658, 10.0, 16.813], [3.639, 4.379, 18.564], [4.856, 4.776, 22.692], [3.386, 8.271, 24.08], [6.497, 2.995, 20.754], [1.305, 4.955, 16.443], [8.634, 4.779, 24.072], [10.117, 10.166, 19.097], [5.968, 10.025, 22.972], [1.029, 3.011, 20.727], [6.229, 1.117, 18.8], [6.361, 4.501, 18.658], [2.13, 1.284, 22.495], [4.854, 8.273, 22.689], [0.681, 5.433, 14.654], [7.344, 6.531, 24.45], [8.622, 9.84, 20.404], [0.725, 6.53, 22.98], [5.973, 6.526, 22.977], [3.389, 4.773, 24.085], [10.427, 3.053, 18.929], [0.235, 3.216, 17.005], [3.607, 1.297, 18.665], [2.699, 6.424, 16.758], [1.642, 1.372, 12.523], [6.705, 0.771, 16.499], [0.996, 1.169, 18.742], [7.572, 7.602, 11.659], [6.323, 8.682, 18.639], [10.211, 6.474, 17.079], [3.386, 6.508, 20.304], [8.053, 7.81, 17.076], [5.283, 2.661, 16.79], [2.632, 8.72, 16.421], [2.121, 1.507, 16.442], [4.644, 4.366, 15.577], [0.297, 6.915, 11.958], [8.424, 7.055, 19.308], [0.216, 7.441, 14.601], [4.532, 6.473, 18.245]]}, "structure_after_r2SCAN": {"cell_angstrom": [10.5, 10.5, 30.0], "elements": "Si O O Si O O O O O O O O O O Si O O O O Si O Si O Si O O O Si O O Si O Si Si O O O O O Si O O Si Si Si Si Si O O O O O O Si Si O O O Si Si Si Si O O O O O O Si Si O O O O Hf O O Hf Hf O O Hf O O O O O Hf Hf O O Hf Hf O O Hf O O O O O Hf O O O Hf Hf Hf O O Hf O O O Hf O O O O O O O O Hf O Hf Hf Hf Hf O O O O O O O O Hf Hf Hf Hf O O O O Sr O Pb O O O Pb O Pb Sr Pb O O Pb Pb", "tags": "1001111100110100100000001010110110011001000101000001100100111100111110012212212222211111122211212111212122211212122211221122112121112212122211111111111111111111", "positions_angstrom": [[5.631, 5.406, 10.112], [6.033, 1.217, 6.53], [3.886, 8.082, 8.846], [3.385, 4.701, 12.01], [9.518, 0.611, 13.108], [9.4, 4.616, 11.874], [9.128, 0.489, 10.569], [5.879, 6.874, 10.67], [4.447, 2.524, 8.256], [1.002, 2.716, 5.493], [3.592, 3.183, 12.599], [7.935, 2.398, 11.89], [8.086, 0.843, 8.216], [1.298, 8.031, 9.868], [3.244, 1.565, 8.786], [6.092, 9.52, 8.062], [1.776, 4.781, 11.768], [9.304, 9.105, 8.265], [6.905, 5.936, 6.258], [1.547, 9.244, 6.097], [5.449, 5.414, 8.509], [9.769, 4.477, 8.726], [0.288, 3.91, 7.625], [2.596, 6.413, 6.22], [6.939, 0.027, 12.408], [10.462, 9.365, 5.818], [7.677, 9.037, 10.111], [6.982, 0.121, 7.232], [4.012, 5.892, 12.971], [4.224, 4.773, 10.638], [2.14, 1.703, 6.108], [6.902, 4.504, 10.702], [3.767, 7.544, 13.073], [4.805, 9.402, 9.033], [7.857, 9.764, 6.164], [8.98, 3.369, 9.597], [2.901, 7.836, 14.361], [8.753, 5.523, 8.035], [1.642, 5.239, 5.622], [3.099, 1.742, 11.981], [5.622, 3.816, 6.357], [9.032, 7.354, 6.201], [8.516, 5.862, 6.471], [8.375, 0.832, 11.977], [4.952, 2.414, 6.706], [0.644, 0.211, 13.226], [9.152, 8.893, 6.629], [4.192, 6.049, 6.2], [2.104, 0.169, 5.556], [2.278, 7.878, 5.515], [9.487, 4.816, 5.61], [2.967, 1.853, 10.357], [0.737, 9.39, 12.218], [5.515, 5.344, 6.873], [2.284, 7.912, 8.597], [5.186, 9.693, 10.566], [2.138, 6.531, 7.775], [2.01, 1.713, 7.744], [8.558, 10.112, 9.31], [1.314, 8.104, 11.466], [0.308, 5.329, 11.385], [8.278, 3.719, 11.024], [3.814, 0.082, 8.624], [1.738, 9.137, 7.7], [0.173, 5.333, 9.781], [1.064, -0.027, 14.722], [2.875, 7.868, 11.763], [4.263, 0.674, 12.477], [5.361, 10.025, 12.107], [0.465, 4.179, 6.035], [3.65, 2.209, 5.758], [5.096, 8.608, 12.953], [7.381, 9.718, 24.499], [2.133, 2.707, 24.517], [7.26, 8.008, 20.424], [2.133, 9.711, 24.505], [4.577, 6.204, 24.566], [2.265, 7.982, 20.422], [6.006, 2.707, 23.025], [9.821, 2.711, 24.563], [7.381, 2.714, 24.493], [0.76, 9.712, 23.033], [9.822, 6.214, 24.557], [1.195, 4.573, 18.826], [2.698, 3.415, 15.74], [0.67, 8.053, 19.056], [3.472, 9.716, 20.646], [5.017, 2.635, 18.909], [7.382, 4.547, 20.316], [2.133, 6.214, 24.515], [4.577, 2.702, 24.561], [0.763, 2.713, 23.042], [2.564, 4.381, 20.395], [9.052, 1.357, 19.386], [10.146, 4.462, 22.747], [4.746, 9.72, 18.948], [2.169, 7.959, 22.553], [0.945, 9.807, 20.91], [6.119, 9.721, 20.899], [3.417, 8.172, 18.734], [7.418, 7.961, 22.548], [10.361, 6.108, 19.131], [10.144, 7.963, 22.741], [0.904, 6.23, 20.914], [2.172, 4.464, 22.56], [8.676, 7.962, 24.13], [3.425, 0.954, 24.138], [7.457, 0.792, 20.439], [3.68, 2.648, 20.701], [7.419, 4.469, 22.544], [2.426, 0.959, 20.432], [4.576, 9.704, 24.563], [9.246, 4.279, 19.665], [9.822, 9.712, 24.556], [8.672, 0.962, 24.127], [7.416, 0.962, 22.541], [9.032, 9.426, 17.562], [6.355, 6.212, 20.908], [10.145, 0.965, 22.743], [4.889, 0.955, 22.742], [4.61, 9.698, 16.885], [3.676, 4.09, 18.646], [4.895, 4.458, 22.75], [3.425, 7.954, 24.139], [6.531, 2.676, 20.808], [1.339, 4.699, 16.466], [8.673, 4.462, 24.13], [10.16, 9.878, 19.159], [6.007, 9.708, 23.031], [1.058, 2.715, 20.777], [6.28, 0.808, 18.821], [6.399, 4.188, 18.719], [2.169, 0.966, 22.553], [4.893, 7.956, 22.748], [0.73, 5.25, 14.683], [7.382, 6.213, 24.509], [8.647, 9.526, 20.446], [0.763, 6.212, 23.038], [6.012, 6.208, 23.036], [3.428, 4.455, 24.143], [10.474, 2.754, 18.971], [0.298, 2.963, 17.047], [3.651, 0.99, 18.756], [2.82, 6.118, 16.76], [1.635, 1.329, 12.519], [6.588, 0.493, 16.475], [1.043, 0.877, 18.782], [7.63, 7.584, 11.623], [6.346, 8.371, 18.695], [10.271, 6.217, 17.126], [3.418, 6.208, 20.397], [8.065, 7.53, 17.138], [5.206, 2.391, 16.856], [2.612, 8.406, 16.56], [2.2, 1.244, 16.481], [4.656, 4.159, 15.661], [0.312, 6.876, 11.968], [8.44, 6.743, 19.34], [0.255, 7.261, 14.688], [4.607, 6.171, 18.352]]}, "run_times": ["melt and quench of 2 cells with the learned potential PET-MAD, 64 runs (160 atoms): 2,044 to 4,398 s each on 4 vCPUs (AMD EPYC, Intel Xeon).", "r²SCAN relaxation, 128 runs (160 atoms): 132 to 1,260 s each on 16 vCPUs (AMD EPYC, Intel Xeon).", "HSE06 single point, 4 runs (160 atoms): 402 to 963 s each on 16 vCPUs (AMD EPYC, Intel Xeon)."]}